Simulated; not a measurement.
{"formula": "NbAs2", "space_group": "C2/m", "property": "electric field gradients and quadrupole couplings", "method": {"name": "r²SCAN", "program": "dft", "known_error": "In our tests on 74 crystals, 83 quadrupole couplings of various elements lay typically 10% from the measured ones, and within 25% four times in five, though small ones can be far off."}, "notes": ["The gradients are for atoms at rest. Vzz is the tensor's principal value of largest size. A coupling is the size of eQVzz/h, for the isotope's tabulated quadrupole moment Q (Stone, IAEA, INDC(NDS)-0833, 2021). A site's number counts its element's sites in the structure's order."], "caution": "Some of these results are doubtful; see the notes after them.", "values": {"sites": {"Nb": {"Vzz_1e21_V_per_m2": -5.87, "asymmetry": 0.32, "isotope": "93Nb", "quadrupole_coupling_size_MHz": 45.5, "highest_NQR_line_MHz": 7.51}, "As1": {"Vzz_1e21_V_per_m2": -17.6, "asymmetry": 0.68, "Vzz_axis": "at 83° to its shortest bond (to As)", "isotope": "75As", "quadrupole_coupling_size_MHz": 132, "highest_NQR_line_MHz": 71.2}, "As2": {"Vzz_1e21_V_per_m2": -6.07, "asymmetry": 0.38, "Vzz_axis": "towards a neighbouring As", "isotope": "75As", "quadrupole_coupling_size_MHz": 45.6, "highest_NQR_line_MHz": 23.4}}}, "structure": {"cell": {"a": 9.375, "b": 3.416, "c": 7.841, "beta": 119.47}, "sites": [["Nb", "4i", 0.1573, 0, 0.1966], ["As", "4i", 0.1407, 0, 0.5286], ["As", "4i", 0.4052, 0, 0.1051]], "relaxed_in": "r²SCAN", "starting_structure": "a measured one from the Crystallography Open Database"}, "ground_state": {"method": "r²SCAN", "program": "dft", "energy_above_hull_meV_per_atom": 0, "magnetic_order": "none"}, "notes_on_the_results": {"notes": ["By Löwdin's projections, As1's p orbital along the axis of Vzz holds 1.30 electrons, and the two across it 1.05 each on average; As2's p orbital along the axis of Vzz holds 1.23 electrons, and the two across it 1.15 each on average. These counts move charge from anions to cations, so they compare only between sites with like neighbours, and to about 0.03 electron. They can explain a change of tens of percent in a gradient, but no smaller one.", "At Nb, a coarser mesh of k-points may change the gradient by up to a quarter, or by 0.04 × 10²¹ V/m² where it is small."]}, "run_times": {"this_property": ["r²SCAN single point with electric field gradients, 2 runs (6 atoms): 9 s (1,944 k-points) and 16 s (3,750 k-points) on 16 vCPUs (AMD EPYC).", "r²SCAN single point (6 atoms, 810 k-points): 22 s on 4 vCPUs (AMD EPYC).", "Together these used 8.1 vCPU-minutes."]}}